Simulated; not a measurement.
{"formula": "CrRh2Ir", "space_group": "Amm2", "property": "electric field gradients and quadrupole couplings", "method": {"name": "r²SCAN", "program": "dft", "known_error": "These runs use the DFT code's usual PAW data, as the ground state did."}, "notes": ["The gradients are for atoms at rest. Vzz is the tensor's principal value of largest size. A coupling is the size of eQVzz/h, for the isotope's tabulated quadrupole moment Q (Stone, IAEA, INDC(NDS)-0833, 2021). A site's number counts its element's sites in the structure's order.", "Spin–orbit coupling is left out, which can move the gradients at and beside Ir. In our tests it moved some heavy elements' by next to nothing, and Bi's in Bi₂Se₃ by over half.", "The gradients are those of the magnetic state, whose order, uneven filling of the orbitals or slight distortion can give a site a gradient or an asymmetry that the structure's symmetry forbids. Where it makes a site's atoms differ, the largest is given. An NQR line leaves out the hyperfine field of that order, which would split it.", "The remaining notes are on the crystal's structure and ground state.", "r²SCAN puts the magnetic metals Cr, Fe and Co too low in energy beside many of their compounds, so one that has been made can seem unstable, most of all where that element is among its competing phases.", "r²SCAN can give a metal moments that are too large, or that the real one lacks, and can choose the wrong order."], "caution": "Some of these results are doubtful; see the notes after them.", "values": {"sites": {"Cr1": {"Vzz_1e21_V_per_m2": 0.84, "asymmetry": 0.84, "isotope": "53Cr", "quadrupole_coupling_size_MHz": 3.04, "highest_NQR_line_MHz": 1.69}, "Cr2": {"Vzz_1e21_V_per_m2": 0.44, "asymmetry": 0.8, "isotope": "53Cr", "quadrupole_coupling_size_MHz": 1.6, "highest_NQR_line_MHz": 0.882}, "Rh1": {"Vzz_1e21_V_per_m2": -0.89, "asymmetry": 0.47}, "Rh2": {"Vzz_1e21_V_per_m2": -1.75, "asymmetry": 0.22}, "Rh3": {"Vzz_1e21_V_per_m2": 1.05, "asymmetry": 0.44}, "Ir": {"Vzz_1e21_V_per_m2": -4.26, "asymmetry": 0.46, "Vzz_axis": "at 57° to its shortest bond (to Cr)", "isotope": "191Ir", "quadrupole_coupling_size_MHz": 84.1, "highest_NQR_line_MHz": 43.5}}}, "structure": {"cell": {"a": 4.301, "b": 5.407, "c": 9.337}, "sites": [["Cr", "2a", 0, 0, 0], ["Cr", "2b", 0.5, 0, 0.3325], ["Rh", "2a", 0, 0, 0.4978], ["Rh", "2b", 0.5, 0, 0.8339], ["Rh", "4d", 0, 0.248, 0.2506], ["Ir", "4e", 0.5, 0.2478, 0.0819]], "relaxed_in": "r²SCAN", "starting_structure": "a calculated one from the Open Quantum Materials Database"}, "ground_state": {"method": "r²SCAN", "program": "dft", "energy_above_hull_meV_per_atom": 27, "magnetic_order": "antiferromagnetic", "kind_of_order_is_decided_in_this_method": false}, "notes_on_the_results": {"notes": ["At Ir, a coarser mesh of k-points changes the gradient by 6%.", "By Löwdin's projections in the DFT code, Ir's d orbitals hold 7.88 electrons, and dxy + dx²−y² − (dxz + dyz)/2 − dz² is +0.02, with z along the axis of Vzz. These counts move charge from anions to cations, so they compare only between sites with like neighbours, and to about 0.03 electron. A positive imbalance makes Vzz more positive, but uneven p orbitals, which aren't counted, often outweigh it.", "The gradient at Ir is less sure than the known error says.", "At Cr1, Cr2, Rh1, Rh2 and Rh3, a coarser mesh of k-points may change the gradient by up to a quarter, or by 0.04 × 10²¹ V/m² where it is small.", "Where the asymmetry is near 1, Vzz's sign and axis say little.", "The remaining notes are on the crystal's structure and ground state.", "In its magnetic order, a distortion shifts atoms by up to 0.02 Å, which is averaged out in the structure that is given."]}, "run_times": {"this_property": ["r²SCAN single point with electric field gradients (16 atoms, 1,000 k-points, spin-polarised): 8.8 min on 16 vCPUs (Intel Xeon).", "r²SCAN single point with electric field gradients on a coarser k-mesh as a check (16 atoms, 405 k-points, spin-polarised): 2.5 min on 16 vCPUs (Intel Xeon).", "r²SCAN single point (16 atoms, 432 k-points, spin-polarised): 3.3 min on 16 vCPUs (AMD EPYC).", "Together these used 3.9 vCPU-hours."]}}